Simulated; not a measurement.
{"formula": "Sr3SmRhO6", "space_group": "R-3c", "property": "barrier to an ion's migration", "of": {"ion": "Sr", "charge": 2, "mechanism": "vacancy", "path": "the easiest"}, "method": {"name": "HSE06 in a supercell, on paths from nudged elastic bands in the learned potential PET-OMat", "program": "Our DFT code, with UPET 0.3.1 and ASE 3.30 for the paths", "known_error": "In our tests on 21 barriers of charged defects in insulators, nearly all of them vacancies, HSE06 missed the measured one by 0.16 eV on average and was too low in 17, where r²SCAN missed by 0.13 eV."}, "notes": ["The barrier is the least energy, above the lowest form of one isolated vacancy, at which the hops that were found join into an endless path. The energy to make the vacancy, its binding to other defects, and zero-point motion are left out.", "The supercell has 66 atoms and repeats every 9.8 Å, with the crystal's lattice held. The vacancy is made by removing Sr²⁺, against a uniform background charge, so no polaron goes with it. The lattice is r²SCAN's, and HSE06's own could give another barrier. The potential has no notion of charge, so its own energies may be those of another charge.", "The potential's own figures and the size corrections come from structures that the learned potential PET-OMat relaxed and DFT didn't. The potential was trained on PBE, and has no notion of charge.", "Each energy has its own size correction, for the strain between the defect and its periodic copies, which the potential finds in a cell of 198 atoms. By a sum over point charges, the charge's interaction with its copies makes the barrier too high by about 0.8 eV divided by the static permittivity, which wasn't calculated.", "HSE06 samples the supercell's whole zone with one special k-point.", "The search follows a limited number of forms and hops, and can miss a lower path.", "Fixed settings of the search for hops, unless a run says otherwise: BFGS relaxes the defect's forms to 0.015 eV/Å or for 150 steps, whichever comes first. Each hop is first relaxed halfway along, in up to 5 of the roomiest ways past the atoms in between. Only hops that may bear on a barrier, and a few more, get a band, by one of those ways. Another way gets one only if its middle lies below that band's top, so a lower way can be missed. A band starts with 5 to 9 images between its ends, and has springs of 1 eV/Å² and the improved tangent. FIRE moves it to 0.3 eV/Å or for 25 steps, and then, with its top image climbing and looser limits for the others, to 0.04 eV/Å or for 80 steps. A band that passes a resting place is split there. A top image that hasn't settled is then moved on its own, by BFGS. A hop is given up if its ends relax to other places, if over 0.12 eV/Å is left on its top image, or if an atom jumps over 2.2 Å between images. In a larger cell BFGS relaxes each form and saddle to 0.01 eV/Å or for 110 steps, with a saddle kept from moving along its unstable mode, or along its band if none is found. It counts as lost there if its fastest atom's distance to one of its 4 nearest neighbours changes by over 0.3 Å. Any band still running 120 minutes into the search is stopped, and so is any relaxation at 180 minutes.", "Fixed settings of the denser bands in PET-OMat: up to 12 hops that still have no saddle, and may decide the easiest path or the barrier that was asked for, get such bands from two starts, and keep the lower. Those have 7 to 35 images between their ends, whatever number the run has set, and springs of 5 eV/Å². FIRE moves them whole for up to 250 steps, and only then do their top images climb, by BFGS. They are given up 220 minutes into the search, and in this potential the search's other two limits on time are 180 minutes longer than usual.", "Fixed settings of DFT's correction of a hop: it takes up to 10 quasi-Newton steps, which start from the potential's force constants and move no atom over 0.2 Å. They end once the next is predicted to change the energy by under 0.02 eV, or 0.06 after the last that is allowed, and that change is added. A saddle whose first forces reach 0.15 eV/Å (rms) is also tested by a step off it, if any step is left. HSE06 takes its own such steps after the semilocal functional's, from that one's geometry and force constants wherever it has settled the cell.", "The remaining notes are on the crystal's structure and ground state.", "Sm is calculated as trivalent, with its 4f electrons held in the core, so their moment and levels are left out. Its PAW file is pslibrary's, regenerated with an added f projector that was set by agreement with VASP.", "Sm's empty 4f level may really lie below the conduction band, and narrow the gap.", "The gap in r²SCAN is usually too narrow, unless a real 4f level lies inside it."], "caution": "Some of these results are doubtful; see the notes after them.", "values": {"barrier_eV": 1.58, "path_crosses_the_crystal": "in all three directions", "hops_calculated_in_DFT": [{"between": "two Sr sites", "length_Å": 3.65, "saddle_above_the_lowest_form_eV": 1.58}], "neighbours_of_the_moving_ion": {"at_the_limiting_saddle": "4 O at 2.26 to 2.63 Å and 1 Rh at 2.93 Å", "nearest_other_atom_there": "Sm at 3.16 Å", "nearest_O_there_had_they_not_moved": "1.83 to 2.76 Å", "nearest_O_when_it_is_on_its_lattice_site": "8 at 2.55 to 2.74 Å"}, "size_correction_in_the_barrier_eV": -0.1, "by_the_learned_potential_alone": {"barrier_eV": 1.75, "energies_along_the_limiting_hop_without_size_correction_eV": [0.0, 0.26, 0.85, 1.51, 1.85, 1.56, 0.9, 0.26, 0.0], "limiting_hop_bows_by_Å": 0.2}}, "structure": {"cell": {"a": 9.808, "c": 11.466}, "sites": [["Sr", "18e", 0.3698, 0, 0.25], ["Sm", "6a", 0, 0, 0.25], ["Rh", "6b", 0, 0, 0], ["O", "36f", 0.0235, 0.1816, 0.3908]], "relaxed_in": "r²SCAN", "starting_structure": "a calculated one from the Materials Project"}, "ground_state": {"method": "r²SCAN", "program": "our DFT code", "energy_above_hull_meV_per_atom": 0, "magnetic_order_without_4f_moments": "none"}, "notes_on_the_results": {"notes": ["For comparison, r²SCAN by our DFT code puts the limiting saddle 1.72 eV above the same form of the vacancy, with the same correction for the cell's size, where HSE06 has 1.58.", "On the vacancy as r²SCAN had relaxed it, HSE06 found forces of 0.20 eV/Å (rms), and took 1 step, which moved atoms by up to 0.02 Å. On the saddle as r²SCAN had relaxed it, HSE06 found forces of 0.20 eV/Å (rms), and took 1 step, which moved atoms by up to 0.03 Å.", "Of 3 candidate hops, the potential has a finished band for 2. With no correction for the cell's size, it has the limiting hop's top at 1.85 eV. The lowest hop that this calculation left to the potential is one of 3.87 Å, with its top at 2.38 eV. Those with no finished band include one of 4.15 Å, whose roughly relaxed middle lies at 4.36 eV.", "To the potential this lattice is squeezed, with a mean pressure of 2.8 GPa, which can shift its own values.", "In the supercell the potential has 1.85 eV for the saddle that limits its own easiest path, and on the same structures, with no atom moved, a second potential, MACE-MPA-0, has 1.85 eV."]}, "run_times": {"this_property": ["Our DFT code, HSE06 single point, 6 runs: from 36 s (22 atoms, 3×3×3 k-mesh) to 3.9 min (65 atoms, 1 k-point, charged cell) on 16 vCPUs, summing to 11 min.", "Our DFT code, r²SCAN single point, 6 runs: from 7 s (22 atoms, 3×3×3 k-mesh) to 41 s (65 atoms, 1 k-point, charged cell) on 4 vCPUs (Intel Xeon), summing to 2.4 min.", "The learned potential PET-OMat, relaxations and nudged elastic bands for a vacancy's hops, then single points of the smaller cell in MACE-MPA-0 (65 atoms, at least 2 paths, minima and saddles relaxed again with 197 atoms): 68 s on 16 vCPUs (AMD EPYC).", "The learned potential PET-OMat, finite-difference Hessian to precondition DFT's steps, 2 runs (65 atoms): 34 to 35 s each on 4 vCPUs (AMD EPYC).", "Together these used 3.6 vCPU-hours."]}}